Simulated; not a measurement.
{"formula": "TiTa3In2C2", "space_group": "P3m1", "property": "optical response and colour of a metal", "method": {"name": "r²SCAN", "program": "dft", "known_error": "In our tests on 21 metals, its reflectance near 633 nm missed the measured one by 4 percentage points in the median, but by 19 to 28 in copper, TiN and AuAl₂, and in an earlier test by 38 in VN."}, "notes": ["The spectrum is that of independent particles, without local fields or spin–orbit coupling. The free electrons' damping isn't calculated, but taken as 0.1 eV. The transitions between bands are smeared by 0.1 eV, and their lifetimes, which would smooth peaks and dips, are left out.", "A reflectance is a flat surface's at normal incidence, and the colour is that of its mirror reflection in daylight. They and ε are means over polarisations. The film is free-standing and has that mean ε, and the sunlight is AM1.5G. The sphere is far smaller than the wavelength, and a value for a range is a mean over photon energy. The dip is the lowest clear local minimum from 390 to 750 nm, and its place is only rough.", "The lowest plasmon is taken as the first energy at which ε₁ rises through zero with an ε₂ under 2, or under 5 if that zero is sharp. The strongest peak of energy loss can lie far higher. Over 8 eV ε₁ often grazes zero, so the plasmon can be many eV wide, and another zero could have counted. Its energy hasn't been tested against measurement."], "values": {"unscreened_plasma_energy_of_free_electrons_eV": 3.58, "least_unscreened_plasma_energy_over_polarisations_eV": 2.38, "polarisation_of_plasmon_and_onset": "across c", "lowest_plasmon_eV": 17.75, "interband_onset_eV": null, "reflectance_percent": {"450 nm": 48, "550 nm": 44, "633 nm": 47, "650 nm": 48}, "permittivity_at_633_nm": {"ε1": 4.9, "ε2": 17}, "dip_in_reflectance": {"wavelength_nm": 570, "reflectance_percent": 44}, "interband_ε2": {"0.5 eV": 50, "0.75 eV": 33, "1 eV": 25, "1.25 eV": 27, "1.5 eV": 22, "2 eV": 16, "3 eV": 19, "5 eV": 14}, "colour_CIELAB": {"L*": 73, "a*": 2, "b*": -3, "C*": 3}, "sunlight_absorbed_by_an_opaque_piece_percent": 48, "daylight_through_a_10_nm_film_percent": 27, "width_of_hyperbolic_range_eV": 0.0, "absorption_of_a_small_sphere_in_water_um2_per_um3": {"400 to 700 nm": 11, "700 to 1350 nm": 5.4}, "mean_interband_ε2_from_800_to_2500_nm": 29}, "structure": {"cell": {"a": 3.132, "c": 14.441}, "sites": [["Ti", "1a", 0, 0, 0], ["Ta", "1a", 0, 0, 0.3339], ["Ta", "1b", "1/3", "2/3", 0.5022], ["Ta", "1b", "1/3", "2/3", 0.8372], ["In", "1a", 0, 0, 0.6696], ["In", "1b", "1/3", "2/3", 0.1654], ["C", "1c", "2/3", "1/3", 0.4177], ["C", "1c", "2/3", "1/3", 0.9233]], "relaxed_in": "r²SCAN", "starting_structure": "a guess, made by putting other elements into a structure that a learned potential had relaxed, and scaling its cell"}, "ground_state": {"method": "r²SCAN", "program": "dft", "energy_above_hull_meV_per_atom": 27, "magnetic_order": "none"}, "notes_on_the_results": {"notes": ["The free electrons' plasma energy is 3.58 eV (4.1 across c and 2.4 along c). The plasmon is given for light polarised across c, where the crystal conducts best. That polarisation's ε₁ first rises through zero at 0.90 eV, but with an ε₂ of 30 that is too damped to count as a plasmon. The lowest zero that is sharp, or has little loss, is the plasmon at 17.75 eV.", "Up to 8 eV, the mean ε₂ of the transitions between bands has a local peak of 19 at 3.0 eV. For light polarised across c, the ε₂ of the transitions between bands is already over 1 at 0.3 eV, the lowest energy that is looked at, so no onset is given. A clear window, in which it stays under 1 just above the plasmon, is looked for only where the plasmon lies under 5 eV.", "The absorption of a small sphere of it in water has no strong, clear peak between 0.5 and 5 eV, but rises to 35 μm² per μm³ by 5 eV. The sphere's plasmon needs ε₁ near −3.5 and a small ε₂.", "From 4.98 eV to 5.67 eV, ε₁ is negative for one polarisation and positive for another, and that is the widest of several such stretches. But to count as hyperbolic it has to be larger in size than ε₂ in both, and no such range is 0.05 eV wide. Within that stretch it comes nearest at 5.46 eV, where ε is −2.2 + 11i across c and 2.6 + 13i along c."]}, "run_times": {"this_property": ["r²SCAN single point with independent-particle optics (8 atoms, 576 k-points, 102 bands, k·p interpolation between the k-points): 85 s on 4 vCPUs (AMD EPYC)."]}}